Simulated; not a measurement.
{"formula": "C13H9N3O2", "space_group": "P2_1", "property": "Bader charges", "method": {"name": "r²SCAN+rVV10, with Bader's analysis of the density", "program": "our DFT code", "known_error": "In our tests on over 100 crystals, our DFT code's and VASP's mean charges of an element differed by 0.01 e in the median, and by about 0.3 e at most, in perchlorates, where our DFT code's match a calculation with all the electrons."}, "notes": ["Sites are numbered by element in the order of the structure's list, and are given only where an element's atoms differ by 0.05 e or more.", "A Bader charge is not an oxidation state: in a salt it's usually smaller, and in an alloy it also counts how the atoms share the space.", "Our own script averages the atoms' charges, and gives any maximum of the density on a bond between two like atoms of a non-metal or metalloid to those atoms."], "caution": "The crystal's structure or ground state is in some doubt; see the notes after the results.", "values": {"mean_charges_e": {"C": 0.11, "H": 0.09, "O": -0.48, "N": -0.43}, "charges_of_unlike_sites_e": {"C1": 0.01, "C2": -0.02, "C3": 0.36, "C4": -0.02, "C5": 0.44, "C6": 0.54, "C7": -0.03, "C8": -0.01, "C9": -0.02, "C10": 0.25, "C11": -0.04, "C12": 0.01, "C13": -0.05, "H1": 0.08, "H2": 0.09, "H3": 0.08, "H4": 0.11, "H5": 0.11, "H6": 0.07, "H7": 0.07, "H8": 0.13, "H9": 0.07, "N1": -0.93, "N2": -0.73, "N3": 0.38}, "mean_basin_volumes_Å3": {"C": 10.5, "H": 6.1, "O": 15.6, "N": 10.6}}, "structure": {"cell": {"a": 7.477, "b": 7.032, "c": 9.941, "beta": 103.02}, "sites": [["C", "2a", 0.0114, -0.0004, 0.01], ["C", "2a", 0.0281, 0.5874, 0.4214], ["C", "2a", 0.0601, 0.5, 0.3011], ["C", "2a", 0.048, 0.9683, 0.1514], ["C", "2a", 0.1423, 0.9586, 0.9344], ["C", "2a", 0.1623, 0.1318, 0.6115], ["C", "2a", 0.1736, 0.6176, 0.5354], ["C", "2a", 0.2194, 0.9032, 0.2214], ["C", "2a", 0.2333, 0.4325, 0.2936], ["C", "2a", 0.312, 0.8873, 0.0061], ["C", "2a", 0.3468, 0.5583, 0.5263], ["C", "2a", 0.353, 0.8643, 0.1485], ["C", "2a", 0.3752, 0.4658, 0.4073], ["H", "2a", 0.0588, 0.4976, 0.7936], ["H", "2a", 0.1187, 0.5598, 0.0422], ["H", "2a", 0.1522, 0.6873, 0.6276], ["H", "2a", 0.2427, 0.2008, 0.5479], ["H", "2a", 0.2586, 0.3606, 0.2034], ["H", "2a", 0.2485, 0.8797, 0.332], ["H", "2a", 0.4617, 0.5817, 0.6128], ["H", "2a", 0.4869, 0.8089, 0.1983], ["H", "2a", 0.512, 0.4194, 0.4032], ["O", "2a", 0.401, 0.7318, 0.8279], ["O", "2a", 0.3881, 0.3586, 0.0115], ["N", "2a", 0.1063, 1.0008, 0.7932], ["N", "2a", 0.2406, 0.0822, 0.7387], ["N", "2a", 0.4511, 0.8234, 0.9344]], "relaxed_in": "r²SCAN+rVV10", "starting_structure": "a measured one from the Crystallography Open Database"}, "ground_state": {"method": "r²SCAN+rVV10", "program": "our DFT code", "energy_above_hull_meV_per_atom": 371, "magnetic_order": "none"}, "notes_on_the_results": {"notes": ["The remaining notes are on the crystal's structure and ground state.", "In our tests on crystals of molecules, so narrow a gap in r²SCAN+rVV10 was typically 25 to 40% narrower than HSE06's, which may itself be too narrow."]}, "run_times": {"this_property": ["Our DFT code, r²SCAN+rVV10 single point with Bader charges (54 atoms, 72 k-points): 33 s on 16 vCPUs (AMD EPYC)."]}}